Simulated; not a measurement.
{"formula": "Zn2VO4(OH)", "space_group": "Pnma", "property": "orbital make-up of the electronic states", "method": {"name": "r²SCAN, with Löwdin's projections of the states", "program": "our DFT code", "known_error": "In our tests on 61 crystals, our DFT code and VASP agreed within 0.05 eV on a centre and 1 point on a share nine times in ten, but another choice of orbitals often changes a share by 10 to 60% of itself, and typically moves a centre by 0.1 eV, or by 0.3 for an early metal's d and 0.7 for a metal's p."}, "notes": ["Our DFT code projects the states on free atoms' orbitals, made orthogonal by Löwdin's method, and our own script averages over energy, so counts and shares are approximate.", "A shell's centre is the mean energy of the middle 80% of its filled states, over all its element's atoms, and its marks are the means around their 10% and 90% points. Its count includes its share of the bonds, so a formally empty shell has one too.", "What a shell has below the lowest energy that is counted, as in the 2s bands of N, O and F, is left out, so its count can be short.", "In our tests against measurement (in arXiv:1505.05245 and arXiv:2007.11150), r²SCAN put the d states of Zn and Cd 1.6 to 3.2 eV too high.", "Energies are from the valence-band top, and states are counted down to −12 eV, or −17 for Zn 3d. A shell may have gaps between its marks, so its centre is a mean and needn't be a level. Weight in a distant band can pull a mark far out, and the centre too.", "The shares of the highest filled and the lowest empty state are means over any states that are degenerate with them. Those within 0.3 eV can differ, since a flatter band nearby can outweigh that state.", "The rest of the states lies in shells that aren't named, such as most elements' outer s, or in no orbital, as between the atoms. Most metals' empty p shells aren't projected on, so their neighbours' counts and shares take in part of that weight.", "The remaining notes are on the crystal's structure and ground state.", "In our tests on thirteen oxides of pentavalent V, the gap in r²SCAN was from 13% narrower than the measured one to 30% wider, and more often wider."], "values": {"filled_shells": {"Zn 3d": {"electrons_per_atom": 9.9, "centre_eV": -4.37, "lower_mark_eV": -5.4, "upper_mark_eV": -2.2}, "V 3d": {"electrons_per_atom": 2.9, "centre_eV": -3.44, "lower_mark_eV": -5.3, "upper_mark_eV": -1.7}, "O 2p": {"electrons_per_atom": 5.0, "centre_eV": -2.87, "lower_mark_eV": -5.7, "upper_mark_eV": -0.7}, "H 1s": {"electrons_per_atom": 0.3, "centre_eV": -6.62, "lower_mark_eV": -7.6, "upper_mark_eV": -3.0}}, "shares_within_0.3_eV_of_the_valence_band_top_percent": {"O 2p": 76, "Zn 3d": 20, "V 3d": 1, "the rest": 2}, "shares_within_0.3_eV_of_the_conduction_band_bottom_percent": {"V 3d": 68, "O 2p": 23, "the rest": 8}, "shares_of_the_highest_filled_state_percent": {"O 2p": 77, "Zn 3d": 21, "V 3d": 1, "the rest": 1}, "shares_of_the_lowest_empty_state_percent": {"V 3d": 69, "O 2p": 19, "Zn 3d": 1, "the rest": 11}}, "structure": {"cell": {"a": 14.601, "b": 6.002, "c": 8.857}, "sites": [["Zn", "4c", 0.0749, 0.25, 0.0872], ["Zn", "4c", 0.2907, 0.25, 0.1538], ["Zn", "8d", 0.1397, 0.5053, 0.3726], ["V", "4c", 0.0753, 0.25, 0.6869], ["V", "4c", 0.3398, 0.25, 0.5177], ["O", "4c", 0.0612, 0.25, 0.3156], ["O", "4c", 0.0998, 0.25, 0.8725], ["O", "4c", 0.2556, 0.25, 0.3721], ["O", "4c", 0.2775, 0.25, 0.9254], ["O", "4c", 0.4411, 0.25, 0.4349], ["O", "4c", 0.4597, 0.25, 0.8442], ["O", "8d", 0.1224, 0.0125, 0.6086], ["O", "8d", 0.1677, 0.5117, 0.1294], ["H", "4c", 0.2136, 0.25, 0.8911], ["H", "4c", 0.4986, 0.25, 0.148]], "relaxed_in": "r²SCAN", "starting_structure": "a calculated one from the Materials Project"}, "ground_state": {"method": "r²SCAN", "program": "our DFT code", "energy_above_hull_meV_per_atom": 0, "magnetic_order": "none"}, "run_times": {"this_property": ["Our DFT code, r²SCAN single point with density of states (72 atoms, 36 k-points, 252-point k-mesh for the density of states): 4.4 min on 16 vCPUs (Intel Xeon)."]}}